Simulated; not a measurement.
{"formula": "C16H22CdN4O8", "space_group": "P-1", "property": "electric field gradients and quadrupole couplings", "method": {"name": "r²SCAN+rVV10", "program": "dft", "known_error": "In our tests on 74 crystals, 83 quadrupole couplings of various elements lay typically 10% from the measured ones, and within 25% four times in five, though small ones can be far off."}, "notes": ["The gradients are for atoms at rest. Vzz is the tensor's principal value of largest size. A coupling is the size of eQVzz/h, for the isotope's tabulated quadrupole moment Q (Stone, IAEA, INDC(NDS)-0833, 2021). A site's number counts its element's sites in the structure's order.", "Our tests had no ²H, and no ¹⁴N in a molecule. Where water or a CH₃, NH₃ or NH₄ group turns, a measured coupling is an average, and can be far smaller.", "The remaining notes are on the crystal's structure and ground state.", "The gap in r²SCAN+rVV10 is typically 20 to 30% too narrow, by our tests."], "caution": "Some of these results are doubtful; see the notes after them.", "structure": {"cell": {"a": 7.261, "b": 8.329, "c": 8.699, "alpha": 94.36, "beta": 112.37, "gamma": 103.57}, "sites": [["N", "2i", 0.0283, 0.5676, 0.4642], ["N", "2i", 0.1414, 0.0174, 0.2908], ["H", "2i", 0.0303, 0.2281, 0.7478], ["H", "2i", 0.1108, 0.5426, 0.2618], ["H", "2i", 0.137, 0.7117, 0.7034], ["H", "2i", 0.1673, 0.7162, 0.0553], ["H", "2i", 0.1777, 0.4513, 0.1347], ["H", "2i", 0.321, 0.8309, 0.9928], ["H", "2i", 0.3247, 0.2623, 0.3501], ["H", "2i", 0.304, 0.5542, 0.9094], ["H", "2i", 0.392, -0.0019, 0.7659], ["H", "2i", 0.4435, 0.4724, 0.8097], ["H", "2i", 0.4992, 0.2601, 0.6589], ["Cd", "1a", 0, 0, 0], ["C", "2i", 0.0878, 0.8769, 0.3463], ["C", "2i", 0.1121, 0.7074, 0.5708], ["C", "2i", 0.1751, 0.8633, 0.5163], ["C", "2i", 0.2858, 0.1515, 0.4025], ["C", "2i", 0.3225, 0.0042, 0.6326], ["C", "2i", 0.3797, 0.15, 0.574], ["C", "2i", 0.3958, 0.2807, 0.0433], ["C", "2i", 0.4575, 0.545, 0.926], ["O", "2i", 0.177, 0.8012, 0.9845], ["O", "2i", 0.1887, 0.5617, 0.1922], ["O", "2i", 0.2184, 0.2732, 0.0431], ["O", "2i", 0.4488, 0.1528, 0.017]], "relaxed_in": "r²SCAN+rVV10", "starting_structure": "a measured one from the Crystallography Open Database"}, "values": {"sites": {"N1": {"Vzz_1e21_V_per_m2": -9.64, "asymmetry": 0.17, "Vzz_axis": "at 40° to its shortest bond (to C)", "isotope": "14N", "quadrupole_coupling_size_MHz": 4.76, "highest_NQR_line_MHz": 3.77}, "N2": {"Vzz_1e21_V_per_m2": -7.47, "asymmetry": 0.24, "Vzz_axis": "at 59° to its shortest bond (to C)", "isotope": "14N", "quadrupole_coupling_size_MHz": 3.69, "highest_NQR_line_MHz": 2.99}, "H1": {"Vzz_1e21_V_per_m2": 2.73, "asymmetry": 0.06, "isotope": "2H", "quadrupole_coupling_size_MHz": 0.188, "highest_NQR_line_MHz": 0.144}, "H2": {"Vzz_1e21_V_per_m2": 3.84, "asymmetry": 0.12, "isotope": "2H", "quadrupole_coupling_size_MHz": 0.265, "highest_NQR_line_MHz": 0.207}, "H3": {"Vzz_1e21_V_per_m2": 2.53, "asymmetry": 0.06, "isotope": "2H", "quadrupole_coupling_size_MHz": 0.175, "highest_NQR_line_MHz": 0.134}, "H4": {"Vzz_1e21_V_per_m2": 3.4, "asymmetry": 0.12, "isotope": "2H", "quadrupole_coupling_size_MHz": 0.235, "highest_NQR_line_MHz": 0.183}, "H5": {"Vzz_1e21_V_per_m2": 3.3, "asymmetry": 0.13, "isotope": "2H", "quadrupole_coupling_size_MHz": 0.228, "highest_NQR_line_MHz": 0.179}, "H6": {"Vzz_1e21_V_per_m2": 3.02, "asymmetry": 0.13, "isotope": "2H", "quadrupole_coupling_size_MHz": 0.208, "highest_NQR_line_MHz": 0.163}, "H7": {"Vzz_1e21_V_per_m2": 2.78, "asymmetry": 0.06, "isotope": "2H", "quadrupole_coupling_size_MHz": 0.192, "highest_NQR_line_MHz": 0.147}, "H8": {"Vzz_1e21_V_per_m2": 2.74, "asymmetry": 0.02, "isotope": "2H", "quadrupole_coupling_size_MHz": 0.189, "highest_NQR_line_MHz": 0.143}, "H9": {"Vzz_1e21_V_per_m2": 2.68, "asymmetry": 0.06, "isotope": "2H", "quadrupole_coupling_size_MHz": 0.185, "highest_NQR_line_MHz": 0.141}, "H10": {"Vzz_1e21_V_per_m2": 2.73, "asymmetry": 0.03, "isotope": "2H", "quadrupole_coupling_size_MHz": 0.189, "highest_NQR_line_MHz": 0.143}, "H11": {"Vzz_1e21_V_per_m2": 2.67, "asymmetry": 0.06, "isotope": "2H", "quadrupole_coupling_size_MHz": 0.185, "highest_NQR_line_MHz": 0.141}, "Cd": {"Vzz_1e21_V_per_m2": 9.62, "asymmetry": 0.46}, "C1": {"Vzz_1e21_V_per_m2": 3.36, "asymmetry": 0.67}, "C2": {"Vzz_1e21_V_per_m2": 3.83, "asymmetry": 0.21}, "C3": {"Vzz_1e21_V_per_m2": 2.57, "asymmetry": 0.37}, "C4": {"Vzz_1e21_V_per_m2": 3.2, "asymmetry": 0.78}, "C5": {"Vzz_1e21_V_per_m2": 4.38, "asymmetry": 0.15}, "C6": {"Vzz_1e21_V_per_m2": 3.33, "asymmetry": 0.15}, "C7": {"Vzz_1e21_V_per_m2": 4.0, "asymmetry": 0.33}, "C8": {"Vzz_1e21_V_per_m2": -0.96, "asymmetry": 0.74}, "O1": {"Vzz_1e21_V_per_m2": -12.4, "asymmetry": 0.79, "isotope": "17O", "quadrupole_coupling_size_MHz": 7.7, "highest_NQR_line_MHz": 2.11}, "O2": {"Vzz_1e21_V_per_m2": -13.7, "asymmetry": 0.84, "isotope": "17O", "quadrupole_coupling_size_MHz": 8.46, "highest_NQR_line_MHz": 2.3}, "O3": {"Vzz_1e21_V_per_m2": -10.1, "asymmetry": 0.93, "isotope": "17O", "quadrupole_coupling_size_MHz": 6.23, "highest_NQR_line_MHz": 1.67}, "O4": {"Vzz_1e21_V_per_m2": -13.1, "asymmetry": 0.35, "isotope": "17O", "quadrupole_coupling_size_MHz": 8.09, "highest_NQR_line_MHz": 2.37}}}, "ground_state": {"method": "r²SCAN+rVV10", "program": "dft", "energy_above_hull_meV_per_atom": 173, "magnetic_order": "none"}, "notes_on_the_results": {"notes": ["By Löwdin's projections, N1's p orbital along the axis of Vzz holds 1.54 electrons, and the two across it 1.10 each on average; N2's p orbital along the axis of Vzz holds 1.59 electrons, and the two across it 1.18 each on average. These counts move charge from anions to cations, so they compare only between sites with like neighbours, and to about 0.03 electron. In our tests such counts followed large changes of a gradient, but not always those of about 10%.", "Where the asymmetry is near 1, Vzz's sign and axis say little.", "The remaining notes are on the crystal's structure and ground state.", "Its volume ends 5% smaller than in the measured structure from which it began. The calculation leaves out thermal and zero-point expansion."]}, "run_times": {"this_property": ["r²SCAN+rVV10 single point with electric field gradients (51 atoms, 96 k-points): 22 s on 16 vCPUs (AMD EPYC).", "r²SCAN+rVV10 single point (51 atoms, 96 k-points): 38 s on 16 vCPUs (AMD EPYC).", "Together these used 16 vCPU-minutes."]}}